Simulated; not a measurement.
{"title": "W dissolved in Mo₃Al", "series": ["Guests in Mo₃Al, on the Al site", "Guests in Mo₃Al, on the Mo site", "W in intermetallic compounds, on a host atom's site"], "method": "Plane-wave PAW DFT in our DFT code, in a neutral periodic cell of the ideal crystal, of fixed size, at 0 K, with no zero-point energy or spin–orbit coupling. The learned potential PET-MAD-S 1.6 proposed starting structures, and gives none of the values. r²SCAN relaxed them with quicker settings: a 2×2×2 k-mesh, a smearing of 0.2 eV, coarser grids, larger cores for a host's late metals, and plane waves that fade out around 390 eV. r²SCAN's energies are single points at those structures, on a 5×5×5 mesh (interpolated from a coarser one) with that cutoff at 450 eV and a search for lower electronic and magnetic states, and are extrapolated from a smearing of 0.1 eV to none. PBEsol, RPBE and optB86b-vdW gave single points on the coarse mesh, with spin only where r²SCAN has moments and with those structures stretched to each one's own lattice, and take r²SCAN's correction for the mesh.", "definitions": "A solution energy is that of putting one guest atom in the crystal, and is positive where that costs energy. The guest comes from body-centred cubic W. A removed host atom goes to a reservoir at either of two limits. Each is where the host meets that pure element (body-centred cubic Mo; face-centred cubic Al) or, if that comes first, where the other element's vacancies cost nothing. Each method has its own limits, which are named as in r²SCAN. These are outer bounds, which ignore antisites, the host's other compounds and any that the guest would form. A relaxation volume is by how much the defect would swell a free crystal, from the cell's pressure. The strain energy is roughly what that swelling would take off the solution energy, and hasn't been taken off. A route's highest saddle includes the making of any vacancy, and so is its activation energy in equilibrium, along its easiest direction. Routes and sites that aren't listed aren't compared, and may be lower.", "known_errors": "These solution energies haven't been checked against measurements. In compounds, activation energies were on average 51% off the measured ones, and 9 of 10 were too high. That misses our mark for the values. In tests, a final mesh 1.6 times as dense moved 9 solution energies by 0.03 eV on average (0.9% of their size, and 0.06 eV at most). Cells of twice the size moved 15 solution energies by 0.05 eV on average (1.4% of their size, and 0.19 eV at most). VASP in our DFT code's place moved 9 solution energies by 0.01 eV on average (0.3% of their size, and 0.03 eV at most).", "host": {"name": "Mo₃Al", "structure": "Cr₃Si type (A15)", "space_group": "Pm-3n (223)", "r²SCAN lattice constants, Å": [4.947, 4.947, 4.947], "r²SCAN bulk modulus, GPa": 235, "supercell": "128 sites, at least 13.99 Å from their images", "formation energy, eV per atom": {"r²SCAN": -0.26, "PBEsol": -0.24, "RPBE": -0.23, "optB86b-vdW": -0.23}, "r²SCAN mean Bader charges, e": {"Mo": -0.39, "Al": 1.18}, "r²SCAN chemical potentials, in eV from the pure elements'": {"Mo-rich": {"Mo": 0.0, "Al": -1.03}, "Al-rich": {"Mo": -0.34, "Al": 0.0}}}, "sites": {"on the Mo site": {"solution energy, eV": {"against pure Mo": {"r²SCAN": 0.23, "PBEsol": 0.22, "RPBE": 0.22, "optB86b-vdW": 0.22}, "Mo-rich": {"r²SCAN": 0.23, "PBEsol": 0.22, "RPBE": 0.22, "optB86b-vdW": 0.22}, "Al-rich": {"r²SCAN": -0.11, "PBEsol": -0.1, "RPBE": -0.09, "optB86b-vdW": -0.09}}, "agreement": "r²SCAN, PBEsol, RPBE and optB86b-vdW put its value against pure Mo from 0.22 to 0.23 eV, a spread of 4% of r²SCAN's value.", "in r²SCAN": {"guest's nearest atoms' distances, Å": {"Mo": [2.49, 2.49, 3.02, 3.02, 3.02, 3.02, 3.02, 3.02, 3.02, 3.02], "Al": [2.77, 2.77, 2.77, 2.77]}, "guest's Bader charge, e": -0.88, "guest's Bader volume, Å³": 19.8, "guest's moment, μB": 0.0, "relaxation volume, Å³": 0.3, "those distances in the perfect crystal, Å": {"Mo": [2.47, 2.47, 3.03, 3.03, 3.03, 3.03, 3.03, 3.03, 3.03, 3.03], "Al": [2.77, 2.77, 2.77, 2.77]}, "guest's distance from the site, Å": 0.0, "largest move of a host atom, Å": 0.02, "strain energy of the fixed cell, eV": 0.0, "atoms around the guest (x y z from it, Å)": "Mo -2.49 0.00 0.00; Mo 2.49 0.00 0.00; Al 1.24 -2.47 0.00; Al -1.24 0.00 2.47; Al -1.24 0.00 -2.47; Al 1.24 2.47 0.00; Mo -1.23 -2.47 1.24; Mo -1.23 -2.46 -1.24; Mo -1.23 2.47 1.24; Mo 1.23 -1.24 2.47; Mo 1.23 -1.23 -2.47; Mo -1.23 2.47 -1.24; Mo 1.23 1.24 2.47; Mo 1.23 1.24 -2.47"}}, "on the Al site": {"solution energy, eV": {"against pure Al": {"r²SCAN": 1.89, "PBEsol": 1.74, "RPBE": 1.65, "optB86b-vdW": 1.68}, "Mo-rich": {"r²SCAN": 0.86, "PBEsol": 0.79, "RPBE": 0.73, "optB86b-vdW": 0.77}, "Al-rich": {"r²SCAN": 1.89, "PBEsol": 1.74, "RPBE": 1.65, "optB86b-vdW": 1.68}}, "agreement": "r²SCAN, PBEsol, RPBE and optB86b-vdW put its value against pure Al from 1.65 to 1.89 eV, a spread of 13% of r²SCAN's value.", "in r²SCAN": {"guest's nearest atoms' distances, Å": {"Mo": [2.78, 2.78, 2.78, 2.78, 2.78, 2.78, 2.78, 2.78, 2.78, 2.78, 2.78, 2.78]}, "guest's Bader charge, e": -0.22, "guest's Bader volume, Å³": 16.6, "guest's moment, μB": 0.0, "relaxation volume, Å³": 4.1, "those distances in the perfect crystal, Å": {"Mo": [2.77, 2.77, 2.77, 2.77, 2.77, 2.77, 2.77, 2.77, 2.77, 2.77, 2.77, 2.77]}, "guest's distance from the site, Å": 0.0, "largest move of a host atom, Å": 0.02, "strain energy of the fixed cell, eV": 0.01, "atoms around the guest (x y z from it, Å)": "Mo -2.49 -1.23 0.00; Mo 0.00 -2.49 1.24; Mo 0.00 2.49 -1.23; Mo -1.23 0.00 -2.49; Mo -2.49 1.24 0.00; Mo -1.23 0.00 2.49; Mo 1.24 0.00 -2.49; Mo 0.00 -2.49 -1.23; Mo 2.49 1.23 0.00; Mo 2.49 -1.23 0.00; Mo 0.00 2.49 1.23; Mo 1.23 0.00 2.49"}}}, "compared": {"Mo-rich": {"lowest of these sites": {"r²SCAN": "Mo site", "PBEsol": "Mo site", "RPBE": "Mo site", "optB86b-vdW": "Mo site"}, "each route's highest saddle over the guest on its lowest site, eV": {"by Mo vacancies": {"r²SCAN": 6.89, "PBEsol": 6.82, "RPBE": 6.31, "optB86b-vdW": 6.57}}}, "Al-rich": {"lowest of these sites": {"r²SCAN": "Mo site", "PBEsol": "Mo site", "RPBE": "Mo site", "optB86b-vdW": "Mo site"}, "each route's highest saddle over the guest on its lowest site, eV": {"by Mo vacancies": {"r²SCAN": 6.55, "PBEsol": 6.51, "RPBE": 6.01, "optB86b-vdW": 6.26}}}}, "run_times": ["r²SCAN relaxation of the perfect supercell, in our DFT code (128 atoms): 73 s on 16 vCPUs (AMD EPYC).", "r²SCAN single points at the full cutoff, on the fine mesh with a search for lower electronic states, and on the coarse mesh, in our DFT code, 3 runs (128 atoms): 38 to 48 s each on one H100.", "single points in PBEsol, RPBE, optB86b-vdW, in our DFT code, 3 runs (128 atoms): 12 to 16 s each on one H100.", "relaxations of a reference crystal or molecule in each functional, in our DFT code, 8 runs (1 to 8 atoms): 5 to 21 s each on 8 vCPUs (AMD EPYC).", "a search for single sites' forms with the learned potential PET-MAD-S 1.6, which only proposes structures, 2 runs (128 atoms): 60 to 152 s each on 4 vCPUs (AMD EPYC, Intel Xeon).", "r²SCAN relaxations of one site, in our DFT code, 2 runs (128 atoms): 225 to 230 s each on 8 vCPUs (AMD EPYC)."]}